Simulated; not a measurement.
{"formula": "Mg6AgZn2", "space_group": "P-3m1", "property": "plasma frequency and Fermi velocity", "method": {"name": "r²SCAN", "program": "The DFT code and BoltzTraP2 26.3.1", "known_error": "In our tests on 28 metals, its plasma frequencies missed the measured ones by 13% in the median and were mostly too high, most of all in the magnets Fe and FeSn, at 1.7 and 2.6 times the measured."}, "notes": ["BoltzTraP2 interpolated the bands from 2684 irreducible k-points. The sums over the Fermi surface are at 300 K, without spin–orbit coupling. The plasma frequency is Drude's, unscreened. All electrons are taken to have one mean free path λ, which isn't calculated. Correlations that make electrons heavier are left out."], "structure": {"cell": {"a": 4.764, "c": 8.724}, "sites": [["Mg", "2c", 0, 0, 0.3143], ["Mg", "2d", "1/3", "2/3", 0.0986], ["Mg", "2d", "1/3", "2/3", 0.4485], ["Ag", "1a", 0, 0, 0], ["Zn", "2d", "1/3", "2/3", 0.7689]], "relaxed_in": "r²SCAN", "starting_structure": "a calculated one from the Alexandria database"}, "values": {"plasma_frequency_eV": 6.62, "rms_fermi_velocity_1e5_m_per_s": 10.4, "resistivity_times_mean_free_path_1e-16_ohm_m2": 12.3, "lowest_plasma_frequency_eV": 6.11, "highest_plasma_frequency_eV": 6.86, "resistivity_times_mean_free_path_along_best_axis_1e-16_ohm_m2": 11.5, "resistivity_times_mean_free_path_along_worst_axis_1e-16_ohm_m2": 14.4}, "ground_state": {"method": "r²SCAN", "program": "dft", "energy_above_hull_meV_per_atom": 66, "magnetic_order": "none"}, "notes_on_the_results": {"notes": ["The plasma frequency is 6.86 eV in the ab plane and 6.11 along c, with a root mean square of 6.62. On their own k-mesh, these sums have 0.29 states per eV and atom at the Fermi level.", "The resistivity times λ is 11.5 × 10⁻¹⁶ Ω m² in the ab plane and 14.4 along c, with a harmonic mean of 12.3."]}, "run_times": {"this_property": ["r²SCAN single point with band energies (9 atoms, 320 k-points, bands at 69 k-points): 12 s on 4 vCPUs (AMD EPYC).", "r²SCAN single point with band energies, 9 runs (9 atoms, 320 k-points): from 8 s (bands at 161 k-points) to 16 s (bands at 1,342 k-points) on 16 vCPUs (AMD EPYC), summing to 99 s.", "BoltzTraP2, band interpolation and Boltzmann transport, 5 runs (9 atoms): from 21 s (9 bands, 377 irreducible k-points) to 86 s (9 bands, 2,684 irreducible k-points) on 4 vCPUs (AMD EPYC), summing to 3.1 min.", "Together these used 39 vCPU-minutes."]}}